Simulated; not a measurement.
{"formula": "WNi2Rh", "space_group": "I-4m2", "property": "plasma frequency and Fermi velocity", "method": {"name": "r²SCAN", "program": "The DFT code and BoltzTraP2 26.3.1", "known_error": "In our tests on 28 metals, its plasma frequencies missed the measured ones by 13% in the median and were mostly too high, most of all in the magnets Fe and FeSn, at 1.7 and 2.6 times the measured."}, "notes": ["BoltzTraP2 interpolated the bands from 330 irreducible k-points. The sums over the Fermi surface are at 300 K, without spin–orbit coupling. The plasma frequency is Drude's, unscreened. All electrons are taken to have one mean free path λ, which isn't calculated. Correlations that make electrons heavier are left out."], "caution": "The crystal's structure or ground state is in some doubt; see the notes after the results.", "structure": {"cell": {"a": 3.657, "c": 7.476}, "sites": [["W", "2a", 0, 0, 0], ["Ni", "2b", 0, 0, 0.5], ["Ni", "2c", 0, 0.5, 0.25], ["Rh", "2d", 0, 0.5, 0.75]], "relaxed_in": "r²SCAN", "starting_structure": "a calculated one from the Alexandria database"}, "values": {"plasma_frequency_eV": 4.49, "rms_fermi_velocity_1e5_m_per_s": 3.91, "resistivity_times_mean_free_path_1e-16_ohm_m2": 10.1, "lowest_plasma_frequency_eV": 4.46, "highest_plasma_frequency_eV": 4.5, "resistivity_times_mean_free_path_along_best_axis_1e-16_ohm_m2": 10.1, "resistivity_times_mean_free_path_along_worst_axis_1e-16_ohm_m2": 10.1}, "ground_state": {"method": "r²SCAN", "program": "dft", "energy_above_hull_meV_per_atom": 19, "magnetic_order": "none"}, "notes_on_the_results": {"notes": ["The plasma frequency is 4.50 eV in the ab plane and 4.46 along c, with a root mean square of 4.49. On their own k-mesh, these sums have 0.63 states per eV and atom at the Fermi level.", "The remaining notes are on the crystal's structure and ground state.", "The crystal lies 19 meV per atom above another structure of this formula, one built by analogy with a form of WNi₂Ir, in space group Pnma."]}, "run_times": {"this_property": ["r²SCAN single point with band energies, 3 runs (4 atoms, 864 k-points): from 8 s (bands at 153 k-points) to 14 s (bands at 320 k-points) on 4 vCPUs (AMD EPYC), summing to 35 s.", "BoltzTraP2, band interpolation and Boltzmann transport, 2 runs (4 atoms, 4 bands): 6 s (153 irreducible k-points) and 6 s (330 irreducible k-points) on 4 vCPUs (Intel Xeon).", "Together these used 3.1 vCPU-minutes."]}}